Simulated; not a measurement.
{"step": "(CH3)3CNH2* → CH3C(CH2)(CH3)NH2* + H*", "covered_by": "C6H6*, 3 in the cell, or 1.7 a nm²", "abbreviations": {"C6H6": "benzene, C6H6"}, "face": "Mo(110)", "about": "Part of a network of reactions for the thermal atomic layer deposition of Mo on itself. The slab was cut from the crystal at rev-vdW-DF2's lattice (a = 3.149 Å), and is 6.7 Å thick, with its lowest 50% of atoms held. In rev-vdW-DF2's tests of this slab with Cl, CO and an adatom, a finer k-mesh than the energies' moved an energy of adsorption by up to 0.03 eV (1.5%), a wider cell (where the site was the same) by 0.02 eV (0.8%), and more held layers by 0.02 eV (0.9%), where the percentages are of those energies' mean size. ", "method": "Plane-wave PAW DFT in our DFT code. rev-vdW-DF2 made the structures and vibrations, from starts that learned potentials proposed, and r²SCAN+rVV10, optB88-vdW and RPBE are single points on those structures. optB88-vdW is close kin to rev-vdW-DF2, so their agreement shows little. RPBE has no dispersion, so it binds large fragments too weakly, to the slab and to each other. A star marks what is adsorbed. Energies are electronic, with no zero-point energy unless they say so. PET-MAD ran with D3 dispersion. The slab is Mo100, with its lowest 50 atoms held, in a cell of 1.75 nm² by 25 Å, with a dipole correction. Its k-mesh is 2×2 shifted for structures and 3×3 for energies, which are extrapolated from a Gaussian smearing of 0.2 eV. Each energy had a search for lower electronic states. rev-vdW-DF2's also tested for a magnet, and the other methods have spin only where it found one. In a bond or a structure the slab's atoms are marked (s) and the layer's (l), and z is from the slab's highest atom under the layer alone. Atoms count as bonded within 1.22 times the sum of their covalent radii plus 0.1 Å, and hollows of different stacking aren't told apart. Wavenumbers are with the slab held still, so by the reduced mass the stretch of a bond to one of its atoms is too low, by up to about half where that atom is much the lighter. The layer is held still too, so the stretch of a heavy atom's bond to one of its light atoms can be several times too low. The layer's copies are spectators, and whatever the equation names is added to them. Every structure has that same count, which stay whole on the slab but are arranged anew, and its energy is taken against the layer alone, as its own search arranged it, which needn't be the lowest way. What is added can squeeze the spectators into the rest of a small cell, which can cost more than on a wide face at this coverage. Only a metal atom that is added, bare or in a complex, may bond to spectators, and not if one of its ligands is their like. Any other bond to one counts as another species, and so as another step. Whether such a layer would form, or last at a process's temperature, isn't tested here. Each reactant and product is at its lowest found, in a cell of its own with the whole layer.", "the_layer_alone_in_rev-vdW-DF2": {"copies_by_their_bonds": {"C to 1 Mo (×3); C to 2 Mo (×2); C to 3 Mo": 3}}, "search": "The learned potential PET-MAD began 18 scans and 40 guesses with the bonds half made, tried tops in 80 further arrangements of the spectators, and refined the lowest. DFT tried 3 of its lowest paths, and a lower one may exist. Moves between sites, of the spectators too, are taken to be faster than the step.", "known_errors": ["Against 15 barriers of small molecules on Ru, Rh, Ir and NiAl, derived from measurements (three are those of functionals that match molecular beams, one of them RPBE), the mean absolute error was 0.41 eV (46% of the mean size) in rev-vdW-DF2, 0.50 (55%) in r²SCAN+rVV10, 0.35 (39%) in optB88-vdW and 0.16 (18%) in RPBE. On average rev-vdW-DF2 put the 7 from the gas 0.56 eV (77%) too low, the 5 splittings on the surface 0.29 eV (31%) too low and the 3 recombinations 0.28 eV (22%) too high. In rev-vdW-DF2, 29 differences between them of over 0.2 eV (0.87 on average) were 58% off, and 86% had the right sign. So rev-vdW-DF2 missed our pass mark (0.2 eV and 25%, with differences under 50% off and 85% right in sign). RPBE met it. Trends between faces are barely tested. No measured case had a halogen, a precursor or a large ligand, or was on Mo or a silicide.", "That check is of clean faces. Among spectators only two values were checked, water's binding among O on Ru and CO's barrier to burning among O on Rh (with 0.44 of a layer, against the measured 0.5), and the mean absolute error was 0.18 eV (20% of the mean size) in rev-vdW-DF2, 0.33 (37%) in r²SCAN+rVV10, 0.18 (21%) in optB88-vdW and 0.27 (30%) in RPBE. These are too few for a pass.", "A lower arrangement may exist. A fragment that is no step's reactant has seldom had such a start.", "Of 161 random states and tops on covered faces, a search twice as long from another seed found one lower by over 0.1 eV for 29 (18%), by 1.12 eV at most, and only a higher one for 25. It found one for 1 of the 2 that had none.", "In 14 random cases with no spin in the narrower cells, VASP's r²SCAN+rVV10 gave the saddles' heights over their two ends within 0.008 eV of this program's on average (1.0% of their mean size), and 0.04 eV at worst."], "outcome": "The top is a saddle that was converged on DFT's forces, with a negative curvature along its mode. DFT relaxations from its two sides gave the structures before and after it. Those could stop at 0.05 eV/Å, so either may be a shelf and no true minimum.", "top_above_the_reactants_eV": {"covered": {"rev-vdW-DF2": 0.59, "r²SCAN+rVV10": 0.57, "optB88-vdW": 0.7, "RPBE": 0.98, "range": "0.41 eV, 58% of their mean size (0.13 eV without RPBE)"}, "clean": {"rev-vdW-DF2": 0.64, "r²SCAN+rVV10": 0.66, "optB88-vdW": 0.72, "RPBE": 0.87}}, "top_above_the_free_molecule_eV": {"covered": {"rev-vdW-DF2": -0.55, "r²SCAN+rVV10": -0.65, "optB88-vdW": -0.57, "RPBE": 0.98, "range": "1.63 eV, 237% of their mean size (0.10 eV without RPBE)", "signs": "differ, but only by RPBE's"}, "clean": {"rev-vdW-DF2": -0.7, "r²SCAN+rVV10": -0.83, "optB88-vdW": -0.68, "RPBE": 0.5}}, "rise_of_the_top_from_the_clean_face_eV": {"rev-vdW-DF2": 0.15, "r²SCAN+rVV10": 0.18, "optB88-vdW": 0.12, "RPBE": 0.48, "range": "0.36 eV, 155% of their mean size (0.06 eV without RPBE)", "signs": "agree"}, "rates": {"about": "By transition-state theory, at kT/h over the highest in free energy of the top and the two sides, with no tunnelling, diffusion or count of equivalent paths. Where two fragments meet, a constant is per site, and is to be multiplied by both coverages. The adsorbate's atoms vibrate harmonically on a rigid slab, with imaginary modes and those under 50 cm⁻¹ raised to that, which understates the entropy of what is loosely bound. They leave out the layer's own vibrations and the entropy of its arrangements. The products apart have no energy here, so no rise to them is counted.", "°C": [200, 300, 400], "forward": {"rev-vdW-DF2_zero_point_change_to_the_top_eV": -0.17, "rev-vdW-DF2_prefactor_over_the_top_at_300_°C_per_s": "1.1e+12", "log10_rate_constant_per_s": {"rev-vdW-DF2": [7.6, 8.4, 9.0], "r²SCAN+rVV10": [7.7, 8.5, 9.1], "optB88-vdW": [6.4, 7.4, 8.1], "RPBE": [3.4, 5.0, 6.1], "range": [4.3, 3.5, 3.0], "range_without_RPBE": [1.3, 1.1, 1.0]}}, "from_the_gas": {"about": "Of an ideal gas that is trapped at every collision, and then either leaves or takes this step, on 15 sites a nm². It assumes a free way to where the path begins, which may be a ready hole in the layer, so the real chance may be orders of magnitude lower.", "collisions_per_site_and_s_at_10_Pa": [9400.0, 8600.0, 7900.0], "log10_chance_per_collision_if_the_way_in_is_free": {"rev-vdW-DF2": [0.0, 0.0, -0.2], "r²SCAN+rVV10": [0.0, 0.0, 0.0], "optB88-vdW": [0.0, 0.0, -0.2], "RPBE": [-14.3, -12.6, -11.3], "range": [14.3, 12.6, 11.3], "range_without_RPBE": [0.0, 0.0, 0.2]}}}, "in_rev-vdW-DF2": {"apart": {"(CH3)3CNH2*": "N to 1 Mo", "H*": "H to 3 Mo"}, "along_the_path": {"before": {"eV_against_the_top_on_the_structures_mesh": -0.61, "parting_C1–H3_Å": 1.11, "bonded": "N to 1 Mo"}, "top": {"eV_against_the_top_on_the_structures_mesh": 0.0, "parting_C1–H3_Å": 1.51, "bonded": "C to 1 Mo; H to 1 Mo; N to 1 Mo"}, "after": {"eV_against_the_top_on_the_structures_mesh": -1.02, "parting_C1–H3_Å": 2.92, "bonded": "C to 2 Mo; H to 3 Mo; H to 1 Mo; N to 1 Mo"}}, "at_the_top": {"bonds_to_the_slab_Å": {"C1–Mo(s)": [2.43], "H3–Mo(s)": [1.84], "N14–Mo(s)": [2.3]}, "own_bonds_Å": {"C1–C5": 1.53, "C5–C6": 1.54, "C5–C10": 1.53, "C5–N14": 1.5}, "bader_charge_e": -0.38, "bader_charges_e": {"C1": -0.22, "C5": 0.33, "C6": 0.01, "C10": 0.01, "N14": -1.02}, "work_function_eV": {"the_layer_alone": 3.73, "with_it": 3.36}, "wavenumbers_cm-1": "1112i 72 83 98 131 189 203 232 282 338 353 410 448 498 538 594 702 747 884 896 921 958 978 1030 1059 1084 1157 1211 1292 1343 1362 1377 1388 1422 1438 1445 1549 1595 2850 2910 2923 2959 2967 2990 3004 3009 3263 3357", "to_the_nearest_spectators_Å": ["H4–H(l) 2.30", "H13–H(l) 2.31", "H2–H(l) 2.40"], "structure_Å": "C1 0.00 0.00 2.36; H2 0.82 -0.48 2.92; H3 -0.03 -1.06 1.28; H4 0.22 1.08 2.34; C5 -1.33 -0.24 3.09; C6 -1.30 0.45 4.47; H7 -2.25 0.30 5.00; H8 -1.11 1.53 4.36; H9 -0.49 0.03 5.09; C10 -1.62 -1.73 3.28; H11 -2.57 -1.88 3.82; H12 -0.82 -2.21 3.85; H13 -1.71 -2.25 2.31; N14 -2.43 0.36 2.27; H15 -2.40 1.38 2.37; H16 -3.34 0.06 2.65; Mo(s) 0.12 0.21 -0.05; Mo(s) -2.61 0.25 -0.02; H(l) 2.28 2.06 2.63; H(l) -1.42 -4.51 2.67; H(l) 3.04 -0.02 2.12"}}, "notes": ["Some of the clean face's values are from a cell of another width."], "doubts": ["The barrier to getting through the layer from the gas has no estimate here, and may be what limits this step."], "run_times": ["a search for a fragment's layers with the learned potential PET-MAD (172 atoms): 2,164 s on 16 vCPUs (Intel Xeon).", "anneals by molecular dynamics, and relaxations with a learned potential, and not DFT (136 atoms): 90 s on one shared H100.", "relaxations with a learned potential, and not DFT (136 atoms): 2 s on one shared H100.", "rev-vdW-DF2 relaxation of a slab in our DFT code, 4 runs (136 atoms): 226 to 452 s each on 16 vCPUs (AMD EPYC).", "rev-vdW-DF2 single point on a slab in our DFT code, with a search for lower electronic states, 3 runs (136 to 152 atoms): 68 to 744 s each on 16 vCPUs (AMD EPYC).", "a search for a fragment's poses with the learned potential PET-MAD (116 atoms): 726 s on 16 vCPUs (AMD EPYC).", "a search for a step's saddles with the learned potential PET-MAD, 2 runs (116 to 152 atoms): 1,161 to 1,501 s each on 16 vCPUs (Intel Xeon).", "a search for a fragment's poses among spectators with the learned potential PET-MAD (152 atoms): 472 s on 16 vCPUs (Intel Xeon).", "rev-vdW-DF2 search for a saddle and its ends in our DFT code, with the learned potential PET-MAD choosing the steps (152 atoms): 5,535 s on 16 vCPUs (Intel Xeon).", "r²SCAN+rVV10 single point on a slab in our DFT code, with a search for lower electronic states, 2 runs (136 to 152 atoms): 278 to 538 s each on 16 vCPUs (AMD EPYC, Intel Xeon).", "optB88-vdW single point on a slab in our DFT code, with a search for lower electronic states, 2 runs (136 to 152 atoms): 112 to 144 s each on 16 vCPUs (AMD EPYC).", "RPBE single point on a slab in our DFT code, with a search for lower electronic states, 2 runs (136 to 152 atoms): 104 to 337 s each on 16 vCPUs (AMD EPYC, Intel Xeon).", "rev-vdW-DF2 force constants of an adsorbate by finite differences in our DFT code, 3 runs (152 atoms): 1,344 to 1,827 s each on 16 vCPUs (Intel Xeon)."]}